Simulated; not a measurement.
{"formula": "Rb3U2PuTe6", "space_group": "C2/m", "property": "orbital make-up of the electronic states", "method": {"name": "r²SCAN+rVV10, with Löwdin's projections of the states", "program": "our DFT code", "known_error": "In our tests on 61 crystals, our DFT code and VASP agreed within 0.05 eV on a centre and 1 point on a share nine times in ten, but another choice of orbitals often changes a share by 10 to 60% of itself, and typically moves a centre by 0.1 eV, or by 0.3 for an early metal's d and 0.7 for a metal's p."}, "notes": ["Our DFT code projects the states on free atoms' orbitals, made orthogonal by Löwdin's method, and our own script averages over energy, so counts and shares are approximate.", "A shell's centre is the mean energy of the middle 80% of its filled states, over all its element's atoms, and its marks are the means around their 10% and 90% points. Its count includes its share of the bonds, so a formally empty shell has one too.", "Energies are from the valence-band top, and states are counted down to −12 eV, or −17 for Rb 4p, U 6d, Pu 6d, Te 5s and Te 5p. A shell may have gaps between its marks, so its centre is a mean and needn't be a level. Weight in a distant band can pull a mark far out, and the centre too.", "In reality the 5f states of U and Pu are much changed by spin–orbit coupling and by correlation, which are left out, so their figures are only a rough guide.", "The shares of the highest filled and the lowest empty state are means over any states that are degenerate with them. Those within 0.3 eV can differ, since a flatter band nearby can outweigh that state.", "The rest of the states lies in shells that aren't named, such as most elements' outer s, or in no orbital, as between the atoms. Most metals' empty p shells aren't projected on, so their neighbours' counts and shares take in part of that weight.", "The d shells of U and Pu are wide enough to take in part of the neighbours' states, so their weight in the filled states can be too high.", "These states are calculated without spin–orbit coupling, which would split Rb 4p and Te 5p.", "The remaining notes are on the crystal's structure and ground state.", "A partly filled 5f shell has several states in r²SCAN, and a calculation can end in one that is up to 0.1 eV per atom above the lowest, with another gap and another ranking of the magnetic orders.", "The ground state's moments on uranium and plutonium are the spins alone, without the orbital moments that spin–orbit coupling brings. The real moments on uranium and plutonium, and their order, may be quite different, or they may vanish.", "Spin–orbit coupling, which is left out, splits the 5f bands of uranium and plutonium, and may change the band gap markedly.", "r²SCAN+rVV10 can choose the wrong magnetic order, or give one to a crystal that really has none."], "caution": "The crystal's structure or ground state is in some doubt; see the notes after the results.", "structure": {"cell": {"a": 8.012, "b": 13.758, "c": 8.839, "beta": 107.32}, "sites": [["Rb", "2a", 0, 0, 0], ["Rb", "4g", 0, 0.334, 0], ["U", "4h", 0, 0.167, 0.5], ["Pu", "2d", 0, 0.5, 0.5], ["Te", "4i", 0.2337, 0, 0.706], ["Te", "8j", 0.2361, 0.3335, 0.7069]], "relaxed_in": "r²SCAN+rVV10", "starting_structure": "a calculated one from the Alexandria database"}, "values": {"filled_shells": {"Rb 4p": {"electrons_per_atom": 6.0, "centre_eV": -12.03, "lower_mark_eV": -12.2, "upper_mark_eV": -11.6}, "U 6d": {"electrons_per_atom": 2.0, "centre_eV": null, "lower_mark_eV": null, "upper_mark_eV": -2.1}, "U 5f": {"electrons_per_atom": 3.1, "centre_eV": -0.29, "lower_mark_eV": -1.7, "upper_mark_eV": 0.0}, "Pu 6d": {"electrons_per_atom": 2.0, "centre_eV": null, "lower_mark_eV": null, "upper_mark_eV": -1.9}, "Pu 5f": {"electrons_per_atom": 5.4, "centre_eV": -0.94, "lower_mark_eV": -2.0, "upper_mark_eV": -0.4}, "Te 5s": {"electrons_per_atom": 1.7, "centre_eV": -10.87, "lower_mark_eV": -11.6, "upper_mark_eV": -10.5}, "Te 5p": {"electrons_per_atom": 4.7, "centre_eV": -2.53, "lower_mark_eV": -3.6, "upper_mark_eV": -1.7}}, "shares_within_0.3_eV_of_the_valence_band_top_percent": {"U 5f": 87, "Pu 5f": 5, "Te 5p": 4, "U 6d": 1, "Pu 6d": 1, "the rest": 1}, "shares_within_0.3_eV_of_the_conduction_band_bottom_percent": {"Pu 5f": 77, "U 5f": 9, "Te 5p": 7, "U 6d": 5, "Pu 6d": 1, "the rest": 2}, "shares_of_the_highest_filled_state_percent": {"U 5f": 54, "Pu 5f": 35, "Te 5p": 6, "U 6d": 3, "Pu 6d": 1, "the rest": 1}, "shares_of_the_lowest_empty_state_percent": {"Pu 5f": 82, "U 6d": 9, "U 5f": 4, "Te 5p": 3, "the rest": 2}}, "ground_state": {"method": "r²SCAN+rVV10", "program": "our DFT code", "energy_above_hull_meV_per_atom": 0, "magnetic_order": "antiferromagnetic"}, "notes_on_the_results": {"notes": ["Part of U 6d lies far down, among the s bands, which pull its lower mark down to −10.6 eV, and can pull its centre too, which comes out at −3.58 eV, so neither is given as a value.", "Part of Pu 6d lies far down, among the s bands, which pull its lower mark down to −10.9 eV, and can pull its centre too, which comes out at −3.95 eV, so neither is given as a value.", "The highest energy at which Rb 4p holds most of the states is −11.88 eV, and the next band begins 0.25 eV above that.", "The remaining notes are on the crystal's structure and ground state.", "In r²SCAN+rVV10, a gap as narrow as this crystal's is often half the real one, or less."]}, "run_times": {"this_property": ["Our DFT code, r²SCAN+rVV10 single point with density of states, with its SCF unconverged (48 atoms, 3×3×3 k-mesh, 6×6×6 k-mesh for the density of states, spin-polarised): 11 min on 16 vCPUs (AMD EPYC).", "Our DFT code, r²SCAN+rVV10 single point with density of states (48 atoms, 3×3×3 k-mesh, 6×6×6 k-mesh for the density of states, spin-polarised): 75 min on 32 vCPUs (Intel Xeon).", "Together these used 43 vCPU-hours."]}}